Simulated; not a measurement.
{"formula": "K2AgI4", "space_group": "P2_1/m", "property": "plasma frequency and Fermi velocity", "method": {"name": "r²SCAN+rVV10", "program": "The DFT code and BoltzTraP2 26.3.1", "known_error": "In our tests on 28 metals, its plasma frequencies missed the measured ones by 13% in the median and were mostly too high, most of all in the magnets Fe and FeSn, at 1.7 and 2.6 times the measured."}, "notes": ["BoltzTraP2 interpolated the bands from 788 irreducible k-points. The sums over the Fermi surface are at 300 K, without spin–orbit coupling. The plasma frequency is Drude's, unscreened. All electrons are taken to have one mean free path λ, which isn't calculated. Correlations that make electrons heavier are left out."], "caution": "Some of these results are doubtful; see the notes after them.", "values": {"plasma_frequency_eV": 2.55, "rms_fermi_velocity_1e5_m_per_s": 10.3, "resistivity_times_mean_free_path_1e-16_ohm_m2": 77.4, "lowest_plasma_frequency_eV": 0.04, "highest_plasma_frequency_eV": 4.42, "resistivity_times_mean_free_path_along_best_axis_1e-16_ohm_m2": 25.8, "resistivity_times_mean_free_path_along_worst_axis_1e-16_ohm_m2": null}, "structure": {"cell": {"a": 8.38, "b": 6.675, "c": 9.998, "beta": 107.41}, "sites": [["K", "2e", 0.2288, 0.25, 0.4337], ["K", "2e", 0.2338, 0.25, 0.9323], ["Ag", "2e", 0.7831, 0.25, 0.8217], ["I", "2e", 0.9225, 0.25, 0.1076], ["I", "2e", 0.9168, 0.25, 0.6023], ["I", "4f", 0.4898, 0.5066, 0.7474]], "relaxed_in": "r²SCAN+rVV10", "starting_structure": "a calculated one from the Alexandria database"}, "ground_state": {"method": "r²SCAN+rVV10", "program": "dft", "energy_above_hull_meV_per_atom": 36, "magnetic_order": "none"}, "notes_on_the_results": {"notes": ["The plasma frequency is 4.42 eV along b, 0.07 at 8° from the normal to the ab plane and 0.04 at 8° from a, with a root mean square of 2.55. On their own k-mesh, these sums have 0.090 states per eV and atom at the Fermi level.", "The resistivity times λ is 25.8 × 10⁻¹⁶ Ω m² along b and over 100000 across that direction, with a harmonic mean of 77.4. A product of over 999 isn't given as a value, since it is only rough, and the k-mesh's noise can make it far too low.", "A plasma frequency under 0.2 eV may be mostly the k-mesh's noise.", "Its free electrons move almost only along one direction. Such a metal often opens a gap by a Peierls distortion, which needs a larger cell or less symmetry than the relaxation allows.", "The remaining notes are on the crystal's structure and ground state.", "By the formula's charges, there are holes on its Ag or its anions, which r²SCAN+rVV10 may spread too far. So the real crystal may have moments or a gap, as most other salts with such holes do in our calculations."]}, "run_times": {"this_property": ["r²SCAN+rVV10 single point with band energies, 7 runs (14 atoms, 90 k-points): from 24 s (bands at 48 k-points) to 2.2 min (bands at 320 k-points) on 16 vCPUs, summing to 7.6 min.", "BoltzTraP2, band interpolation and Boltzmann transport, 4 runs (14 atoms, 4 bands): from 2 s (48 irreducible k-points) to 4 s (788 irreducible k-points) on 4 vCPUs (AMD EPYC), summing to 10 s.", "Together these used 2.0 vCPU-hours."]}}